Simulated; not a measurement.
{"formula": "BiTiSbO6", "space_group": "P312", "property": "band gap", "method": {"name": "HSE06, without phonons or spin–orbit coupling, but for the values that name the coupling", "program": "dft", "known_error": "In our tests on 25 oxides of early transition metals to which it gave 2 to 4 eV, HSE06 missed the measured gap, mostly an edge of absorption, by 0.4 eV on average, and was usually too wide."}, "notes": ["The change that spin–orbit coupling makes to the gap is from HSE06 made self-consistent with it."], "values": {"band_gap_eV": 3.13, "gap_type": "direct", "valence_top_at": "A", "conduction_bottom_at": "A", "least_direct_gap_eV": 3.13, "band_gap_with_spin_orbit_eV": 2.91, "gap_type_with_spin_orbit": "indirect, but nearly direct", "least_direct_gap_with_spin_orbit_eV": 2.92}, "structure": {"cell": {"a": 5.231, "c": 4.961}, "sites": [["Bi", "1a", 0, 0, 0], ["Ti", "1d", "1/3", "2/3", 0.5], ["Sb", "1f", "2/3", "1/3", 0.5], ["O", "6l", 0.0022, 0.3715, 0.2825]], "relaxed_in": "r²SCAN", "starting_structure": "a calculated one, made by putting other elements into a structure from the Materials Project or the Crystallography Open Database and relaxing it with the learned potential PET-OMat"}, "ground_state": {"method": "r²SCAN", "program": "dft", "energy_above_hull_meV_per_atom": 27, "band_gap_eV": 2.21, "band_gap_with_spin_orbit_eV": 2.08, "magnetic_order": "none"}, "run_times": {"this_property": ["HSE06 single point with band energies, 2 runs (9 atoms, bands at 1 k-point): 14 s (4×4×4 k-mesh) and 18 s (96 k-points) on 16 vCPUs (AMD EPYC).", "HSE06+SOC single point with band energies (9 atoms, 4×4×4 k-mesh, bands at 1 k-point): 93 s on 16 vCPUs (AMD EPYC).", "Together these used 33 vCPU-minutes."]}}